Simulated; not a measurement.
{"formula": "Cu5ZnO8", "space_group": "F-43m", "property": "orbital make-up of the electronic states", "method": {"name": "r²SCAN, with Löwdin's projections of the states", "program": "our DFT code", "known_error": "In our tests on 61 crystals, our DFT code and VASP agreed within 0.05 eV on a centre and 1 point on a share nine times in ten, but another choice of orbitals often changes a share by 10 to 60% of itself, and typically moves a centre by 0.1 eV, or by 0.3 for an early metal's d and 0.7 for a metal's p."}, "notes": ["Our DFT code projects the states on free atoms' orbitals, made orthogonal by Löwdin's method, and our own script averages over energy, so counts and shares are approximate.", "A shell's centre is the mean energy of the middle 80% of its filled states, over all its element's atoms, and its marks are the means around their 10% and 90% points. Its count includes its share of the bonds, so a formally empty shell has one too.", "What a shell has below the lowest energy that is counted, as in the 2s bands of N, O and F, is left out, so its count can be short.", "In our tests against measurement (in arXiv:1505.05245 and arXiv:2007.11150), r²SCAN put the d states of Zn and Cd 1.6 to 3.2 eV too high.", "Energies are from the valence-band top, and states are counted down to −12 eV, or −17 for Zn 3d. A shell may have gaps between its marks, so its centre is a mean and needn't be a level. Weight in a distant band can pull a mark far out, and the centre too.", "The shares of the highest filled and the lowest empty state are means over any states that are degenerate with them. Those within 0.3 eV can differ, since a flatter band nearby can outweigh that state.", "The rest of the states lies in shells that aren't named, such as most elements' outer s, or in no orbital, as between the atoms. Most metals' empty p shells aren't projected on, so their neighbours' counts and shares take in part of that weight.", "The remaining notes are on the crystal's structure and ground state.", "r²SCAN can choose the wrong magnetic order, or give one to a crystal that really has none."], "caution": "The crystal's structure or ground state is in some doubt; see the notes after the results.", "values": {"filled_shells": {"Cu 3d": {"electrons_per_atom": 9.0, "centre_eV": -3.44, "lower_mark_eV": -6.0, "upper_mark_eV": -1.2}, "Zn 3d": {"electrons_per_atom": 9.9, "centre_eV": -5.08, "lower_mark_eV": -6.4, "upper_mark_eV": -2.9}, "O 2p": {"electrons_per_atom": 5.1, "centre_eV": -3.65, "lower_mark_eV": -6.4, "upper_mark_eV": -0.8}}, "shares_within_0.3_eV_of_the_valence_band_top_percent": {"O 2p": 58, "Cu 3d": 38, "Zn 3d": 1, "the rest": 3}, "shares_within_0.3_eV_of_the_conduction_band_bottom_percent": {"Cu 3d": 55, "O 2p": 40, "the rest": 5}, "shares_of_the_highest_filled_state_percent": {"O 2p": 64, "Cu 3d": 34, "the rest": 1}, "shares_of_the_lowest_empty_state_percent": {"Cu 3d": 62, "O 2p": 30, "Zn 3d": 1, "the rest": 7}}, "structure": {"cell": {"a": 8.244}, "sites": [["Cu", "4a", 0, 0, 0], ["Cu", "16e", 0.6246, 0.6246, 0.6246], ["Zn", "4c", 0.25, 0.25, 0.25], ["O", "16e", 0.3858, 0.3858, 0.3858], ["O", "16e", 0.8652, 0.8652, 0.8652]], "relaxed_in": "r²SCAN", "starting_structure": "a calculated one from the Alexandria database"}, "ground_state": {"method": "r²SCAN", "program": "our DFT code", "energy_above_hull_meV_per_atom": 21, "magnetic_order": "antiferromagnetic"}, "notes_on_the_results": {"notes": ["The remaining notes are on the crystal's structure and ground state.", "In its magnetic order, a distortion strains the crystal by up to 2.3% and shifts atoms by up to 0.04 Å, which is averaged out in the structure that is given.", "Without a U, the gap in r²SCAN of a compound with moments on an open d shell can be several times too narrow."]}, "run_times": {"this_property": ["Our DFT code, r²SCAN single point with density of states (28 atoms, 100 k-points, 700-point k-mesh for the density of states, spin-polarised): 2.4 min on 16 vCPUs (AMD EPYC)."]}}